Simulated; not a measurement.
{"series": "NH3* + O* → NH2* + OH* on Ru(10-15)", "what_changes": "the layer that covers the face", "about": "These values are gathered from the members' own records, and the series may have further members that aren't given here. A pair of members is compared in the methods that have both. The methods disagree on it if two put it in opposite orders, each by more than any stated margin, and it's otherwise too close to tell if one is within that margin. Signs are counted likewise. A percentage is null where the mean size is within the margin. Agreement between methods doesn't show that they're right.", "quantities": [{"quantity": "the top above the reactants, in eV", "methods_and_checks": ["Plane-wave PAW DFT. rev-vdW-DF2 made the structures and vibrations, from starts that learned potentials proposed, and r²SCAN+rVV10, optB88-vdW and RPBE are single points on those structures. optB88-vdW is close kin to rev-vdW-DF2, so their agreement shows little. RPBE has no dispersion, so it binds large fragments too weakly, to the slab and to each other. A star marks what is adsorbed. Energies are electronic, with no zero-point energy unless they say so. PET-MAD ran with D3 dispersion. A covered cell keeps its whole layer, and no barrier to getting through that is counted. Against 15 barriers of small molecules on Ru, Rh, Ir and NiAl, derived from measurements (three are those of functionals that match molecular beams, one of them RPBE), the mean absolute error was 0.41 eV (46% of the mean size) in rev-vdW-DF2, 0.50 (55%) in r²SCAN+rVV10, 0.35 (39%) in optB88-vdW and 0.16 (18%) in RPBE. On average rev-vdW-DF2 put the 7 from the gas 0.56 eV (77%) too low, the 5 splittings on the surface 0.29 eV (31%) too low and the 3 recombinations 0.28 eV (22%) too high. In rev-vdW-DF2, 29 differences between them of over 0.2 eV (0.87 on average) were 58% off, and 86% had the right sign. So rev-vdW-DF2 missed our pass mark (0.2 eV and 25%, with differences under 50% off and 85% right in sign). RPBE met it. Trends between faces are barely tested. No measured case had a halogen, a precursor or a large ligand, or was on Mo or a silicide. That check is of clean faces. Among spectators only two values were checked, water's binding among O on Ru and CO's barrier to burning among O on Rh (with 0.44 of a layer, against the measured 0.5), and the mean absolute error was 0.18 eV (20% of the mean size) in rev-vdW-DF2, 0.33 (37%) in r²SCAN+rVV10, 0.18 (21%) in optB88-vdW and 0.27 (30%) in RPBE. These are too few for a pass."], "members": [{"member": "none", "rev-vdW-DF2": 1.0, "r²SCAN+rVV10": 1.07, "optB88-vdW": 0.99, "RPBE": 0.9}, {"member": "O*, 12 in the cell, or 8.9 a nm²", "note": "Its own record lists doubts. ", "rev-vdW-DF2": 1.23, "r²SCAN+rVV10": 1.25, "optB88-vdW": 1.24, "RPBE": 1.22}], "agreement": {"margin": 0.05, "all methods but RPBE": {"on_each_member's_sign": {"agree": 2, "disagree": 0}, "on_each_pair's_order": {"agree": 1, "disagree": 0}}, "all methods": {"on_each_member's_sign": {"agree": 2, "disagree": 0}, "on_each_pair's_order": {"agree": 1, "disagree": 0}}, "r²SCAN+rVV10 against rev-vdW-DF2": {"on_each_member's_sign": {"agree": 2, "disagree": 0}, "on_each_pair's_order": {"agree": 1, "disagree": 0}, "mean_difference": 0.045, "mean_absolute_difference_as_percent_of_the_mean_size": 4.0, "mean_absolute_difference_in_changes_between_members_as_percent_of_their_mean_size": 21.7}, "optB88-vdW against rev-vdW-DF2": {"on_each_member's_sign": {"agree": 2, "disagree": 0}, "on_each_pair's_order": {"agree": 1, "disagree": 0}, "mean_difference": 0.0, "mean_absolute_difference_as_percent_of_the_mean_size": 0.9, "mean_absolute_difference_in_changes_between_members_as_percent_of_their_mean_size": 8.7}, "RPBE against rev-vdW-DF2": {"on_each_member's_sign": {"agree": 2, "disagree": 0}, "on_each_pair's_order": {"agree": 1, "disagree": 0}, "mean_difference": -0.055, "mean_absolute_difference_as_percent_of_the_mean_size": 4.9, "mean_absolute_difference_in_changes_between_members_as_percent_of_their_mean_size": 39.1}}}]}